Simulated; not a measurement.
{"material": "amorphous SiO₂/largely crystalline HfO₂ with an oxide layer of 75% Ta and 25% Pr", "family": "dipole layers between amorphous silica and largely crystalline hafnia", "design": {"dopant": "Pr", "codopant": "Ta", "share": 75}, "added_cations_1e14_per_cm2": {"Pr": 1.81, "Ta": 5.44}, "method": "Learned potentials made this structure. NEP89 quenched the two films, and PET-MAD relaxed them, and then, with every mass set to 25 u, melted the middle of the stack at 5000 K, held it at 3200 K for 4.5 ps, cooled it to 1400 K in 9 ps and then to 100 K, and relaxed it. r²SCAN in our DFT code at 500 eV (PAW, Γ point, dipole correction) then relaxed it for up to 12 steps, towards 0.12 eV/Å. Atoms tagged 0 stayed where the potentials put them, and those tagged 2 moved as one body. The undoped stacks' and crystalline oxides' values were calculated beforehand in our DFT code, with the same PAW files. A threshold shift is the vacuum step of a blank, which is the same stack with a layer of HfO₂, less this stack's. The learned potential is poor for open 4f shells, so it melted La in place of Pr, and only the DFT relaxation tells the two apart. There Pr is trivalent, with its 4f electrons held in the core, so their levels are left out of the gap.", "check_against_measurements": "This method missed its check: for six elements, differences between mean shifts were 0.32 V off, where 0.25 was allowed and predicting no change gives 0.44. That supports a large change's direction, and not its size. The other quantities are unchecked. No measured shift was compared for Pr.", "limits": "There is no silicon channel, gate metal or fixed charge, and the layer was put at the interface by hand. The potentials have no explicit long-range electrostatics. PET-MAD's energies favour large dipoles more than r²SCAN's do, so it probably exaggerates differences between layers. The slab's free faces can set its gap. The melt's height is fixed by an assumed volume for each oxide, which the added thickness mostly repeats.", "note": "This is one small glass. Its step scatters from glass to glass by 0.6 to 1.2 V, depending on the layer, so only the mean of many is a prediction. A state's shares are as our DFT code divides it among the atoms, and another division would give other shares.", "caution": "Some of these results are doubtful; see the notes after them.", "zero_of_the_shifts": "The blank only adds HfO₂ to HfO₂, which should shift nothing, yet its vacuum step lies 0.26 ± 0.05 V from that of the stack with no layer, for an unknown cause. So the zero of these shifts is unsure by about that much, and those from the blank were mostly more negative than the measured ones. This layer's mean shift is negative from the blank and positive from the stack with no layer, so the calculation doesn't show which way it moves a threshold.", "threshold_shift_of_all_cells_V": {"mean": -0.26, "standard_error": 0.074, "cells": 127, "mean_from_the_stack_with_no_layer": 0.009}, "r2SCAN": {"vacuum_step_hafnia_less_silica_eV": -1.223, "slab_gap_eV": 4.106, "highest_filled_state_shares": {"O": 0.95, "Si": 0.0, "Hf": 0.04, "Pr": 0.0, "Ta": 0.0}, "lowest_empty_state_shares": {"O": 0.37, "Si": 0.0, "Hf": 0.1, "Pr": 0.02, "Ta": 0.51}, "threshold_shift_V": -0.458, "largest_force_left_eV_per_angstrom": 0.097, "dopants": {"Pr": {"effective_coordination_number": 4.8, "oxygen_bond_angstrom": 2.39, "share_of_its_oxygens_on_Si": 0.64, "share_of_its_oxygens_on_Hf": 0.18}, "Ta": {"effective_coordination_number": 4.83, "oxygen_bond_angstrom": 1.928, "share_of_its_oxygens_on_Si": 0.22, "share_of_its_oxygens_on_Hf": 0.63}}, "Si_O_Si_bridges": 43, "oxygens_on_one_Si": 10, "O_O_bonds": 0}, "structure_from_the_learned_potentials": {"cell_angstrom": [10.5, 10.5, 30.0], "elements": "O O Si O O Si O Si Si O O O Si O O O O O O O O O O Si O O O O O Si Si O Si Si O O O O Si O O O O Si Si O Si Si Si O O Si Si O Si O O O Si O O O Si O Si O O Si O O O Si O O Hf O O O Hf O Hf O O O O O O Hf O O Hf O O O O O Hf O Hf O Hf O Hf O Hf Hf O Hf Hf Hf O Hf O O Hf O O Hf O Hf O Hf O O O O O O O O Hf Hf O Hf O O O O Hf O Hf O O O O O Pr Ta O O O Ta O O Ta Pr O O O O Ta Ta O O O O Ta O O O", "tags": "10111001000001111011110001100110010111100010001010000010110100100001101012122121121112211211112112221122221222212121212211221221111211122221121211111111111111111111111111", "positions_angstrom": [[6.924, 6.996, 11.271], [4.267, 9.809, 8.863], [4.71, 1.387, 10.986], [6.044, 8.541, 16.012], [5.857, 1.547, 9.798], [1.011, 0.326, 6.816], [6.202, 9.382, 6.942], [7.128, 0.268, 12.245], [4.406, 6.244, 7.284], [1.91, 1.123, 5.714], [3.037, 5.492, 7.675], [6.726, 3.792, 5.255], [10.164, 8.204, 6.703], [1.054, 6.345, 10.196], [2.795, 0.888, 21.04], [3.963, 10.22, 14.981], [0.767, 6.116, 13.38], [7.624, 4.59, 7.673], [1.911, 9.16, 10.328], [3.809, 7.618, 14.746], [4.449, 2.84, 11.726], [3.265, 0.929, 10.404], [8.337, 10.475, 7.933], [10.288, 6.881, 9.244], [7.386, 8.302, 8.982], [1.736, 3.92, 9.35], [7.67, 3.673, 16.287], [5.408, 3.419, 7.536], [9.9, 5.67, 8.238], [2.97, 9.001, 14.503], [5.359, 7.322, 15.114], [10.489, 1.35, 7.521], [3.357, 1.663, 6.241], [1.852, 4.925, 10.576], [8.288, 2.269, 6.601], [1.188, 4.166, 11.852], [3.423, 5.207, 10.937], [3.223, 4.619, 13.402], [7.791, 8.122, 10.524], [9.252, 4.658, 5.751], [2.946, 2.609, 7.522], [0.332, 9.541, 6.09], [5.687, 5.046, 12.488], [2.288, 4.052, 7.85], [7.985, 3.82, 6.283], [8.599, 2.178, 9.237], [7.259, 2.314, 10.173], [4.647, 9.438, 7.322], [2.775, 10.159, 9.447], [0.233, 6.815, 6.068], [1.908, 10.267, 8.04], [6.268, 4.406, 8.526], [8.918, 1.454, 7.839], [4.84, 5.424, 5.919], [1.584, 4.685, 13.354], [10.433, 8.205, 8.317], [2.558, 9.118, 12.991], [6.73, 3.873, 9.985], [7.622, 9.087, 7.596], [9.318, 7.438, 10.46], [4.16, 0.255, 6.469], [5.475, 5.844, 8.493], [6.793, 6.22, 12.693], [4.175, 7.852, 7.075], [10.364, 5.351, 6.706], [8.543, 8.26, 6.543], [1.026, 4.237, 6.849], [4.247, 4.4, 12.133], [6.22, 7.312, 13.74], [4.233, 2.712, 5.325], [7.672, 1.717, 11.624], [5.255, 3.833, 5.94], [8.29, 6.548, 15.946], [6.666, 0.771, 24.685], [6.996, 2.54, 20.635], [6.669, 4.271, 24.695], [1.414, 0.769, 24.686], [8.791, 9.508, 19.184], [2.71, 9.512, 24.316], [1.248, 8.194, 19.049], [4.306, 7.902, 19.463], [9.436, 2.519, 22.926], [0.366, 2.62, 19.391], [10.178, 3.983, 17.453], [2.932, 7.802, 21.088], [9.107, 7.771, 24.738], [6.714, 6.018, 22.733], [4.163, 4.502, 18.989], [6.161, 1.701, 18.958], [6.711, 9.521, 22.728], [1.77, 6.221, 20.616], [2.839, 4.493, 20.757], [5.607, 4.24, 20.821], [5.617, 7.746, 21.043], [6.715, 2.527, 22.731], [2.707, 4.379, 17.376], [6.924, 5.994, 20.547], [1.462, 6.015, 22.733], [2.713, 2.515, 24.319], [6.666, 7.772, 24.686], [7.118, 9.533, 20.526], [8.223, 4.328, 20.821], [7.962, 9.518, 24.312], [4.182, 9.514, 22.926], [0.048, 0.769, 23.212], [7.963, 2.517, 24.316], [5.745, 6.24, 18.862], [7.963, 6.018, 24.318], [2.711, 6.013, 24.321], [0.048, 7.768, 23.212], [3.856, 7.765, 24.743], [4.32, 0.834, 19.586], [3.861, 4.263, 24.745], [3.477, 2.637, 19.363], [5.297, 7.765, 23.215], [0.207, 7.782, 21.095], [4.185, 6.015, 22.932], [9.616, 0.92, 19.198], [1.414, 7.765, 24.688], [0.051, 4.268, 23.216], [3.187, 6.284, 19.058], [1.714, 9.544, 20.712], [9.107, 0.765, 24.737], [9.434, 9.519, 22.92], [8.152, 0.859, 20.718], [3.855, 0.76, 24.739], [1.465, 2.525, 22.732], [3.476, 8.659, 17.293], [0.31, 4.335, 21.114], [0.862, 0.193, 18.134], [6.943, 5.389, 17.144], [5.302, 4.267, 23.22], [5.766, 9.48, 18.953], [1.909, 2.679, 20.702], [8.343, 5.826, 18.777], [4.187, 2.518, 22.932], [1.461, 9.516, 22.729], [9.11, 4.266, 24.739], [5.296, 0.765, 23.213], [8.09, 7.661, 20.618], [9.654, 7.636, 19.226], [1.418, 4.268, 24.694], [0.246, 0.504, 20.944], [9.435, 6.018, 22.929], [8.372, 2.775, 18.965], [5.487, 0.359, 12.018], [0.809, 8.331, 12.04], [9.72, 4.26, 19.483], [6.318, 0.773, 16.334], [8.691, 1.003, 17.252], [0.316, 5.842, 19.141], [9.542, 6.5, 14.575], [5.798, 3.849, 17.867], [8.272, 5.769, 13.256], [1.341, 9.1, 17.355], [8.198, 9.639, 15.709], [0.536, 6.189, 15.929], [7.63, 0.027, 13.731], [1.63, 9.133, 15.438], [3.29, 9.638, 19.49], [4.742, 10.023, 16.663], [7.149, 2.199, 17.326], [9.591, 8.228, 14.078], [5.644, 0.766, 21.154], [5.505, 5.964, 15.93], [7.798, 9.539, 11.303], [1.113, 4.52, 16.476], [1.103, 3.83, 14.665], [10.085, 8.418, 17.196], [3.941, 0.869, 17.563]]}, "structure_after_r2SCAN": {"cell_angstrom": [10.5, 10.5, 30.0], "elements": "O O Si O O Si O Si Si O O O Si O O O O O O O O O O Si O O O O O Si Si O Si Si O O O O Si O O O O Si Si O Si Si Si O O Si Si O Si O O O Si O O O Si O Si O O Si O O O Si O O Hf O O O Hf O Hf O O O O O O Hf O O Hf O O O O O Hf O Hf O Hf O Hf O Hf Hf O Hf Hf Hf O Hf O O Hf O O Hf O Hf O Hf O O O O O O O O Hf Hf O Hf O O O O Hf O Hf O O O O O Pr Ta O O O Ta O O Ta Pr O O O O Ta Ta O O O O Ta O O O", "tags": "10111001000001111011110001100110010111100010001010000010110100100001101012122121121112211211112112221122221222212121212211221221111211122221121211111111111111111111111111", "positions_angstrom": [[6.885, 7.013, 11.25], [4.267, 9.809, 8.863], [4.67, 1.428, 10.982], [5.916, 8.834, 15.92], [5.825, 1.59, 9.795], [1.011, 0.326, 6.816], [6.202, 9.382, 6.942], [7.081, 0.293, 12.231], [4.406, 6.244, 7.284], [1.91, 1.123, 5.714], [3.037, 5.492, 7.675], [6.726, 3.792, 5.255], [10.164, 8.204, 6.703], [1.042, 6.349, 10.19], [2.611, 1.182, 21.05], [3.82, 10.54, 15.019], [0.721, 6.252, 13.355], [7.624, 4.59, 7.673], [1.966, 9.083, 10.298], [3.683, 7.977, 14.63], [4.407, 2.88, 11.733], [3.24, 0.94, 10.385], [8.337, 10.475, 7.933], [10.288, 6.881, 9.244], [7.386, 8.302, 8.982], [1.736, 3.919, 9.354], [7.468, 3.97, 16.279], [5.408, 3.419, 7.536], [9.9, 5.67, 8.238], [2.81, 9.364, 14.495], [5.213, 7.615, 15.043], [10.489, 1.35, 7.521], [3.357, 1.663, 6.241], [1.818, 4.928, 10.582], [8.288, 2.269, 6.601], [1.114, 4.225, 11.868], [3.382, 5.225, 10.949], [3.131, 4.675, 13.412], [7.776, 8.135, 10.528], [9.252, 4.658, 5.751], [2.946, 2.609, 7.522], [0.332, 9.541, 6.09], [5.615, 5.109, 12.527], [2.288, 4.052, 7.85], [7.985, 3.82, 6.283], [8.599, 2.178, 9.237], [7.247, 2.326, 10.164], [4.647, 9.438, 7.322], [2.776, 10.145, 9.448], [0.233, 6.815, 6.068], [1.908, 10.267, 8.04], [6.268, 4.406, 8.526], [8.918, 1.454, 7.839], [4.84, 5.424, 5.919], [1.489, 4.791, 13.363], [10.433, 8.205, 8.317], [2.272, 9.572, 13.034], [6.74, 3.891, 9.986], [7.622, 9.087, 7.596], [9.314, 7.463, 10.462], [4.16, 0.255, 6.469], [5.475, 5.844, 8.493], [6.691, 6.318, 12.708], [4.175, 7.852, 7.075], [10.364, 5.351, 6.706], [8.543, 8.26, 6.543], [1.026, 4.237, 6.849], [4.186, 4.436, 12.167], [6.074, 7.459, 13.674], [4.233, 2.712, 5.325], [7.658, 1.724, 11.606], [5.255, 3.833, 5.94], [8.142, 6.864, 15.93], [6.466, 1.073, 24.688], [6.796, 2.836, 20.632], [6.47, 4.572, 24.698], [1.215, 1.07, 24.689], [8.582, 9.798, 19.17], [2.511, 9.813, 24.32], [1.068, 8.47, 19.072], [4.109, 8.199, 19.438], [9.237, 2.82, 22.929], [0.17, 2.908, 19.403], [9.988, 4.254, 17.463], [2.75, 8.107, 21.087], [8.908, 8.072, 24.741], [6.515, 6.319, 22.736], [3.972, 4.795, 19.007], [5.962, 2.004, 18.949], [6.511, 9.822, 22.731], [1.582, 6.527, 20.619], [2.646, 4.788, 20.769], [5.412, 4.541, 20.825], [5.433, 8.066, 21.034], [6.516, 2.829, 22.734], [2.532, 4.649, 17.402], [6.728, 6.303, 20.549], [1.263, 6.316, 22.736], [2.513, 2.816, 24.322], [6.467, 8.073, 24.69], [6.923, 9.828, 20.524], [8.026, 4.625, 20.807], [7.763, 9.819, 24.315], [3.983, 9.815, 22.929], [-0.151, 1.07, 23.215], [7.764, 2.818, 24.319], [5.56, 6.551, 18.861], [7.764, 6.319, 24.322], [2.512, 6.314, 24.324], [-0.152, 8.069, 23.216], [3.657, 8.066, 24.746], [4.118, 1.132, 19.577], [3.661, 4.565, 24.748], [3.273, 2.929, 19.362], [5.098, 8.067, 23.219], [0.015, 8.077, 21.1], [3.986, 6.317, 22.936], [9.423, 1.211, 19.188], [1.215, 8.066, 24.692], [-0.148, 4.57, 23.219], [2.996, 6.573, 19.072], [1.532, 9.845, 20.728], [8.908, 1.067, 24.74], [9.235, 9.82, 22.923], [7.959, 1.158, 20.711], [3.656, 1.061, 24.742], [1.266, 2.826, 22.735], [3.394, 8.894, 17.321], [0.114, 4.629, 21.114], [0.674, 0.487, 18.126], [6.752, 5.69, 17.131], [5.102, 4.569, 23.223], [5.59, 9.782, 18.93], [1.714, 2.971, 20.71], [8.153, 6.122, 18.764], [3.988, 2.819, 22.935], [1.262, 9.817, 22.732], [8.911, 4.568, 24.742], [5.097, 1.067, 23.216], [7.906, 7.952, 20.617], [9.465, 7.934, 19.23], [1.219, 4.569, 24.697], [0.059, 0.795, 20.939], [9.236, 6.319, 22.932], [8.18, 3.056, 18.957], [5.444, 0.392, 12.003], [0.792, 8.339, 12.035], [9.528, 4.558, 19.479], [6.188, 1.027, 16.352], [8.535, 1.285, 17.247], [0.121, 6.139, 19.147], [9.418, 6.708, 14.589], [5.625, 4.158, 17.882], [8.166, 5.907, 13.307], [1.191, 9.39, 17.388], [8.079, 9.856, 15.755], [0.4, 6.39, 15.923], [7.556, 0.117, 13.727], [1.52, 9.422, 15.504], [3.078, 9.94, 19.466], [4.615, 10.298, 16.692], [6.98, 2.489, 17.329], [9.543, 8.413, 14.045], [5.45, 1.059, 21.144], [5.318, 6.285, 15.925], [7.752, 9.55, 11.311], [0.952, 4.717, 16.486], [0.955, 3.99, 14.685], [9.936, 8.702, 17.194], [3.756, 1.135, 17.553]]}, "notes_on_the_results": {"known_limit": "Where our DFT code holds a lanthanide's 4f shell in the core, it uses pslibrary's PAW files with an added f projector. That projector was set by agreement with VASP, so a repeat in VASP isn't wholly independent. "}, "run_times": ["melt and quench of 2 cells with the learned potential PET-MAD, 64 runs (170 atoms): 3,091 to 5,997 s each on 4 vCPUs (AMD EPYC, Intel Xeon).", "r²SCAN relaxation in our DFT code, 128 runs (170 atoms): 136 to 836 s each on 16 vCPUs (AMD EPYC, Intel Xeon).", "HSE06 single point in our DFT code, 4 runs (170 atoms): 491 to 578 s each on 16 vCPUs (AMD EPYC)."]}